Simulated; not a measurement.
{"formula": "ScPd2", "space_group": "Pnma", "property": "orbital make-up of the electronic states", "method": {"name": "r²SCAN, with Löwdin's projections of the states", "program": "our DFT code", "known_error": "In our tests on 61 crystals, our DFT code and VASP agreed within 0.05 eV on a centre and 1 point on a share nine times in ten, but another choice of orbitals often changes a share by 10 to 60% of itself, and typically moves a centre by 0.1 eV, or by 0.3 for an early metal's d and 0.7 for a metal's p."}, "notes": ["Our DFT code projects the states on free atoms' orbitals, made orthogonal by Löwdin's method, and our own script averages over energy, so counts and shares are approximate.", "A shell's centre is the mean energy of the middle 80% of its filled states, over all its element's atoms, and its marks are the means around their 10% and 90% points. Its count includes its share of the bonds, so a formally empty shell has one too.", "Energies are from the Fermi level, and states are counted down to −12 eV, or −17 for Sc 3d. A shell may have gaps between its marks, so its centre is a mean and needn't be a level. Weight in a distant band can pull a mark far out, and the centre too.", "Densities of states are of both spins, and are converged to about 5%, except beside narrow peaks and in dips. Those at the Fermi level are averaged over about 0.1 eV, so beside a steep edge they take in its tail.", "The rest of the states lies in shells that aren't named, such as most elements' outer s, or in no orbital, as between the atoms. Most metals' empty p shells aren't projected on, so their neighbours' counts and shares take in part of that weight.", "The d shell of Sc is wide enough to take in part of the neighbours' states, so its weight in the filled states and at the Fermi level can be too high."], "structure": {"cell": {"a": 5.571, "b": 4.131, "c": 8.535}, "sites": [["Sc", "4c", 0.1642, 0.25, 0.109], ["Pd", "4c", 0.0912, 0.25, 0.766], ["Pd", "4c", 0.1511, 0.25, 0.4298]], "relaxed_in": "r²SCAN", "starting_structure": "a calculated one from the Alexandria database"}, "values": {"filled_shells": {"Sc 3d": {"electrons_per_atom": 1.7, "centre_eV": -2.75, "lower_mark_eV": -4.8, "upper_mark_eV": -0.4}, "Pd 4d": {"electrons_per_atom": 9.3, "centre_eV": -3.29, "lower_mark_eV": -4.7, "upper_mark_eV": -1.8}}, "states_at_the_fermi_level_per_eV_per_atom": 0.41, "mean_states_per_eV_per_atom_in_ranges_from_the_fermi_level": {"−1.5 to 0 eV": 0.46, "−0.3 to 0 eV": 0.42, "0 to 0.3 eV": 0.35, "0 to 1.5 eV": 0.6}, "shares_at_the_fermi_level_percent": {"Sc 3d": 42, "Pd 4d": 21, "the rest": 37}, "states_at_the_fermi_level_per_eV_per_atom_of_its_element": {"Sc 3d": 0.51, "Pd 4d": 0.13}}, "ground_state": {"method": "r²SCAN", "program": "our DFT code", "energy_above_hull_meV_per_atom": 1, "magnetic_order": "none"}, "notes_on_the_results": {"notes": ["Within 1.5 eV of the Fermi level the density of states, per eV and atom and averaged over about 0.1 eV, is highest (1.05) at +1.40 eV. Within 1.5 eV of the Fermi level it is lowest (0.20) at −0.85 eV."]}, "run_times": {"this_property": ["Our DFT code, r²SCAN single point with density of states (12 atoms, 252 k-points, 1,536-point k-mesh for the density of states): 39 s on 16 vCPUs (AMD EPYC)."]}}